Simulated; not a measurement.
{"formula": "C12H15N7O2", "space_group": "P2_1/m", "property": "electric field gradients and quadrupole couplings", "method": {"name": "r²SCAN+rVV10", "program": "dft", "known_error": "In our tests on 74 crystals, 83 quadrupole couplings of various elements lay typically 10% from the measured ones, and within 25% four times in five, though small ones can be far off."}, "notes": ["The gradients are for atoms at rest. Vzz is the tensor's principal value of largest size. A coupling is the size of eQVzz/h, for the isotope's tabulated quadrupole moment Q (Stone, IAEA, INDC(NDS)-0833, 2021). A site's number counts its element's sites in the structure's order.", "Our tests had no ²H, and no ¹⁴N in a molecule. Where water or a CH₃, NH₃ or NH₄ group turns, a measured coupling is an average, and can be far smaller.", "The remaining notes are on the crystal's structure and ground state.", "In a crystal of molecules, the gap in r²SCAN+rVV10 was typically 35 to 45% narrower than by G₀W₀ in our tests."], "caution": "Some of these results are doubtful; see the notes after them.", "values": {"sites": {"C1": {"Vzz_1e21_V_per_m2": -1.35, "asymmetry": 0.61}, "C2": {"Vzz_1e21_V_per_m2": -3.28, "asymmetry": 0.53}, "C3": {"Vzz_1e21_V_per_m2": -2.19, "asymmetry": 0.12}, "C4": {"Vzz_1e21_V_per_m2": 2.01, "asymmetry": 0.69}, "C5": {"Vzz_1e21_V_per_m2": -2.26, "asymmetry": 0.03}, "C6": {"Vzz_1e21_V_per_m2": 3.91, "asymmetry": 0.07}, "C7": {"Vzz_1e21_V_per_m2": 3.58, "asymmetry": 0.04}, "C8": {"Vzz_1e21_V_per_m2": 0.89, "asymmetry": 0.07}, "C9": {"Vzz_1e21_V_per_m2": 2.83, "asymmetry": 0.42}, "C10": {"Vzz_1e21_V_per_m2": 2.58, "asymmetry": 0.67}, "C11": {"Vzz_1e21_V_per_m2": 1.06, "asymmetry": 0.61}, "C12": {"Vzz_1e21_V_per_m2": 3.11, "asymmetry": 0.92}, "H1": {"Vzz_1e21_V_per_m2": 2.66, "asymmetry": 0.1, "isotope": "2H", "quadrupole_coupling_size_MHz": 0.184, "highest_NQR_line_MHz": 0.142}, "H2": {"Vzz_1e21_V_per_m2": 2.34, "asymmetry": 0.21, "isotope": "2H", "quadrupole_coupling_size_MHz": 0.162, "highest_NQR_line_MHz": 0.13}, "H3": {"Vzz_1e21_V_per_m2": 2.79, "asymmetry": 0.1, "isotope": "2H", "quadrupole_coupling_size_MHz": 0.193, "highest_NQR_line_MHz": 0.15}, "H4": {"Vzz_1e21_V_per_m2": 2.81, "asymmetry": 0.09, "isotope": "2H", "quadrupole_coupling_size_MHz": 0.194, "highest_NQR_line_MHz": 0.15}, "H5": {"Vzz_1e21_V_per_m2": 2.76, "asymmetry": 0.09, "isotope": "2H", "quadrupole_coupling_size_MHz": 0.191, "highest_NQR_line_MHz": 0.147}, "H6": {"Vzz_1e21_V_per_m2": 3.51, "asymmetry": 0.14, "isotope": "2H", "quadrupole_coupling_size_MHz": 0.243, "highest_NQR_line_MHz": 0.191}, "H7": {"Vzz_1e21_V_per_m2": 2.96, "asymmetry": 0.04, "isotope": "2H", "quadrupole_coupling_size_MHz": 0.204, "highest_NQR_line_MHz": 0.156}, "H8": {"Vzz_1e21_V_per_m2": 2.93, "asymmetry": 0.19, "isotope": "2H", "quadrupole_coupling_size_MHz": 0.203, "highest_NQR_line_MHz": 0.162}, "H9": {"Vzz_1e21_V_per_m2": 2.87, "asymmetry": 0.09, "isotope": "2H", "quadrupole_coupling_size_MHz": 0.198, "highest_NQR_line_MHz": 0.153}, "H10": {"Vzz_1e21_V_per_m2": 2.73, "asymmetry": 0.04, "isotope": "2H", "quadrupole_coupling_size_MHz": 0.189, "highest_NQR_line_MHz": 0.143}, "H11": {"Vzz_1e21_V_per_m2": 2.69, "asymmetry": 0.06, "isotope": "2H", "quadrupole_coupling_size_MHz": 0.186, "highest_NQR_line_MHz": 0.142}, "H12": {"Vzz_1e21_V_per_m2": 2.71, "asymmetry": 0.08, "isotope": "2H", "quadrupole_coupling_size_MHz": 0.187, "highest_NQR_line_MHz": 0.144}, "O1": {"Vzz_1e21_V_per_m2": -13.3, "asymmetry": 0.63, "isotope": "17O", "quadrupole_coupling_size_MHz": 8.21, "highest_NQR_line_MHz": 2.31}, "O2": {"Vzz_1e21_V_per_m2": -14.1, "asymmetry": 0.41, "isotope": "17O", "quadrupole_coupling_size_MHz": 8.71, "highest_NQR_line_MHz": 2.54}, "N1": {"Vzz_1e21_V_per_m2": -7.11, "asymmetry": 0.28, "Vzz_axis": "at 54° to its shortest bond (to C)", "isotope": "14N", "quadrupole_coupling_size_MHz": 3.51, "highest_NQR_line_MHz": 2.88}, "N2": {"Vzz_1e21_V_per_m2": -5.38, "asymmetry": 0.62, "Vzz_axis": "along b", "isotope": "14N", "quadrupole_coupling_size_MHz": 2.66, "highest_NQR_line_MHz": 2.41}, "N3": {"Vzz_1e21_V_per_m2": -6.86, "asymmetry": 0.27, "Vzz_axis": "at 51° to its shortest bond (to C)", "isotope": "14N", "quadrupole_coupling_size_MHz": 3.39, "highest_NQR_line_MHz": 2.77}, "N4": {"Vzz_1e21_V_per_m2": -7.09, "asymmetry": 0.03, "Vzz_axis": "along b", "isotope": "14N", "quadrupole_coupling_size_MHz": 3.5, "highest_NQR_line_MHz": 2.66}, "N5": {"Vzz_1e21_V_per_m2": -5.81, "asymmetry": 0.16, "Vzz_axis": "along b", "isotope": "14N", "quadrupole_coupling_size_MHz": 2.87, "highest_NQR_line_MHz": 2.27}, "N6": {"Vzz_1e21_V_per_m2": -6.53, "asymmetry": 0.42, "Vzz_axis": "along b", "isotope": "14N", "quadrupole_coupling_size_MHz": 3.23, "highest_NQR_line_MHz": 2.76}, "N7": {"Vzz_1e21_V_per_m2": -7.24, "asymmetry": 0.35, "Vzz_axis": "at 57° to its shortest bond (to C)", "isotope": "14N", "quadrupole_coupling_size_MHz": 3.58, "highest_NQR_line_MHz": 3.0}}}, "structure": {"cell": {"a": 8.183, "b": 6.152, "c": 12.75, "beta": 106.52}, "sites": [["C", "2e", 0.0231, 0.25, 0.3505], ["C", "2e", 0.0778, 0.25, 0.8432], ["C", "2e", 0.113, 0.25, 0.461], ["C", "2e", 0.2524, 0.25, 0.0289], ["C", "2e", 0.2866, 0.25, 0.3579], ["C", "2e", 0.391, 0.25, 0.8845], ["C", "2e", 0.4255, 0.25, 0.5616], ["C", "2e", 0.7565, 0.25, 0.7933], ["C", "2e", 0.8435, 0.25, 0.3248], ["C", "2e", 0.878, 0.25, 0.511], ["C", "2e", 0.9303, 0.25, 0.8718], ["C", "2e", 0.9411, 0.25, 0.9863], ["H", "2e", 0.0798, 0.25, 0.7583], ["H", "2e", 0.114, 0.25, 0.1406], ["H", "2e", 0.3544, 0.25, 0.7955], ["H", "2e", 0.4066, 0.25, 0.3378], ["H", "2e", 0.5415, 0.25, 0.5358], ["H", "2e", 0.6145, 0.25, 0.2067], ["H", "2e", 0.7635, 0.25, 0.7094], ["H", "2e", 0.7906, 0.25, 0.1567], ["H", "2e", 0.8147, 0.25, 0.5753], ["H", "4f", 0.3151, 0.6068, 0.1943], ["H", "4f", 0.4209, 0.1049, 0.61], ["H", "4f", 0.4664, 0.1058, 0.9156], ["O", "2e", 0.3924, 0.25, 0.0979], ["O", "2e", 0.8153, 0.25, 0.022], ["N", "2e", 0.0474, 0.25, 0.5458], ["N", "2e", 0.1034, 0.25, 0.0572], ["N", "2e", 0.1342, 0.25, 0.287], ["N", "2e", 0.2349, 0.25, 0.9183], ["N", "2e", 0.2819, 0.25, 0.4642], ["N", "2e", 0.7427, 0.25, 0.2226], ["N", "2e", 0.7738, 0.25, 0.4092]], "relaxed_in": "r²SCAN+rVV10", "starting_structure": "a measured one from the Crystallography Open Database"}, "ground_state": {"method": "r²SCAN+rVV10", "program": "dft", "energy_above_hull_meV_per_atom": 138, "magnetic_order": "none"}, "notes_on_the_results": {"notes": ["By Löwdin's projections, N1's p orbital along the axis of Vzz holds 1.59 electrons, and the two across it 1.19 each on average; N4's p orbital along the axis of Vzz holds 1.51 electrons, and the two across it 1.19 each on average; N7's p orbital along the axis of Vzz holds 1.60 electrons, and the two across it 1.20 each on average. These counts move charge from anions to cations, so they compare only between sites with like neighbours, and to about 0.03 electron. In our tests such counts followed large changes of a gradient, but not always those of about 10%.", "Where the asymmetry is near 1, Vzz's sign and axis say little."]}, "run_times": {"this_property": ["r²SCAN+rVV10 single point with electric field gradients (72 atoms, 72 k-points): 14 s on 16 vCPUs (AMD EPYC).", "r²SCAN+rVV10 single point (72 atoms, 72 k-points): 26 s on 16 vCPUs (AMD EPYC).", "Together these used 11 vCPU-minutes."]}}